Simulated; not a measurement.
{"material": "amorphous Si₄₀Ge₂₈W₂₄Ti₈ oxide", "family": "optical oxide films and glasses", "design": {"base": "Si", "second": "Ge", "second_percent": 28, "third": "Ti", "third_percent": 8, "fourth": "W", "fourth_percent": 24}, "nominal_atomic_percent": {"Ge": 8.64, "O": 69.14, "Si": 12.35, "Ti": 2.47, "W": 7.41}, "method": "One cell of this glass, which learned potentials quenched from the melt and DFT then relaxed. One cell's values scatter about the glass's. Springs kept the hot anions from pairing. So fast a quench leaves more disorder than a real glass has, and the composition may really crystallise or unmix. VASP then calculated the cells in r²SCAN+rVV10 at one k-point, without spin. A cell counts as relaxed if no force is over 0.15 eV/Å. A learned potential proposes how the ions follow a strain or a field, and directions in which it slides are pinned. That can leave one cell's modulus a fifth too high. The moduli are Voigt's averages, an upper bound. Neighbours are counted within 1.32 times the cation's usual distance to its three nearest anions, and their means are over the cations. The mean bond length averages each kind of bond's median. The formation energy is from the elements' crystals and molecules, whose runs had their own cutoff and k-meshes, with no correction. The electrons' responses are plain r²SCAN's. The spectrum is of independent electrons on a finer mesh, with the empty bands raised by HSE06's shift. Tauc's line is fitted where α is 30,000 to 200,000 per cm, and no gap is given where it ends well below the cells' lowest transitions. The index is at 633 nm, from ε∞ in a finite field, with that spectrum's dispersion.", "check_against_measurements": {"summary": "Against measurements on dense films and bulk glasses of oxides and oxynitrides, this method's mean error, and its root-mean-square error in a change, were: density 1% low and 5% (45 cases); Young's modulus 18% low and 21% (29 cases); index 1% high and 3% (34 cases); dielectric constant κ 3% low and 37% (76 cases); Tauc gap 13% low and 23% (31 cases, and 1 with no value). Over amorphous materials of all sorts, they were 1% high and 2% for 50 bond lengths, and 1% high and 13% for 53 coordination numbers. No formation energy or thermal conductivity was compared.", "properties": {"density": {"bar": "met", "least_change_taken_as_resolved": "12%"}, "Young's modulus": {"bar": "missed, with an error in a change of 21% (23% among films), against a bar of 11% and 64% for predicting no change", "least_change_taken_as_resolved": "26%"}, "refractive index": {"bar": "missed, with an error in a change of 4.1% among films, against a bar of 3.5% and 19% for predicting no change", "least_change_taken_as_resolved": "7%"}, "dielectric constant κ": {"bar": "missed, with an error in a change of 37% (45% among films), against a bar of 15% and 90% for predicting no change", "least_change_taken_as_resolved": "57%"}, "Tauc gap": {"bar": "missed, with an error in a change of 23%, against a bar of 9% and 39% for predicting no change", "least_change_taken_as_resolved": "26%"}, "mean bond length": {"bar": "missed, with an error in a change of 2.7% among films, against a bar of 2% and 22% for predicting no change", "least_change_taken_as_resolved": "4%"}, "mean coordination number": {"bar": "missed, with an error in a change of 13% (15% among films), against a bar of 10% and 69% for predicting no change", "least_change_taken_as_resolved": "17%"}}}, "atoms_in_the_cell": {"Ge": 8, "O": 70, "Si": 13, "Ti": 2, "W": 8}, "density_g_per_cm3": 3.43, "youngs_modulus_gpa": 37.639, "mean_coordination": 4.29, "mean_bond_length_angstrom": 1.744, "formation_energy_ev_per_atom": -2.406, "static_dielectric_constant": 5.066, "refractive_index": 1.605, "tauc_gap_ev": 4.662, "bulk_modulus_gpa": 28.479, "shear_modulus_gpa": 14.706, "electronic_dielectric_constant": 2.504, "hse06_gap_between_levels_at_gamma_ev": 4.38, "failures": [], "structure_from_the_learned_potential": {"cubic_cell_side_angstrom": 12.109, "positions_angstrom": {"Ge": [[0.405, 0.897, 3.14], [0.098, 8.37, 6.543], [8.695, 5.312, 9.566], [5.464, 4.389, 4.209], [6.816, 7.736, 9.094], [5.513, 6.992, 4.183], [7.42, 11.644, 11.064], [10.914, 6.297, 7.222]], "O": [[2.746, 2.741, 2.349], [1.09, 4.654, 1.498], [7.914, 1.448, 7.75], [8.796, 11.037, 10.206], [7.769, 8.1, 7.494], [8.342, 9.959, 2.75], [4.943, 1.162, 3.019], [0.124, 2.373, 2.247], [2.328, 2.398, 9.479], [3.303, 9.608, 10.904], [7.425, 10.972, 7.132], [0.638, 11.721, 1.958], [8.496, 3.623, 9.263], [11.424, 9.125, 2.099], [10.057, 5.974, 8.678], [6.008, 10.681, 10.586], [7.131, 1.205, 10.831], [3.961, 0.849, 5.535], [7.592, 11.157, 0.607], [0.318, 9.991, 7.087], [11.448, 1.049, 6.215], [5.906, 5.657, 5.366], [5.555, 7.669, 10.62], [9.186, 5.478, 11.228], [3.783, 7.732, 3.886], [11.301, 5.925, 3.06], [2.451, 11.396, 7.626], [5.113, 5.635, 3.003], [6.724, 7.887, 3.267], [8.916, 0.526, 5.511], [7.168, 6.034, 9.162], [2.216, 12.064, 11.068], [9.313, 7.678, 3.679], [10.888, 10.266, 11.519], [7.846, 9.34, 5.18], [5.594, 8.198, 5.62], [4.563, 1.102, 10.545], [6.424, 2.519, 0.986], [0.462, 6.938, 7.538], [1.503, 2.437, 0.031], [4.088, 3.405, 4.659], [9.702, 7.998, 11.884], [10.387, 2.196, 8.256], [6.727, 3.22, 3.776], [8.746, 3.708, 6.64], [10.554, 7.802, 6.297], [10.475, 8.895, 9.152], [10.064, 11.463, 1.51], [11.46, 6.265, 0.451], [5.058, 10.526, 6.543], [5.233, 9.2, 0.816], [3.97, 2.984, 11.876], [9.101, 5.11, 4.246], [5.656, 8.821, 8.316], [1.189, 10.135, 9.594], [7.929, 0.547, 2.7], [10.176, 2.77, 4.683], [1.758, 1.076, 4.187], [10.968, 0.43, 3.793], [9.133, 6.065, 1.645], [9.846, 11.776, 7.765], [7.911, 8.596, 10.185], [0.166, 0.174, 8.541], [10.953, 4.942, 6.121], [6.137, 3.767, 10.476], [1.056, 8.294, 5.036], [2.041, 5.686, 4.595], [1.136, 9.957, 0.17], [2.82, 10.458, 4.848], [1.336, 7.092, 2.242]], "Si": [[0.999, 10.935, 8.213], [1.919, 10.473, 10.991], [8.055, 8.698, 3.702], [8.494, 11.339, 1.947], [9.719, 4.141, 5.404], [9.844, 6.445, 0.226], [9.684, 6.192, 3.178], [0.204, 5.95, 1.783], [8.452, 0.074, 7.026], [10.327, 1.198, 5.044], [8.865, 2.755, 7.969], [1.404, 3.077, 1.537], [11.019, 0.79, 7.749]], "Ti": [[6.569, 1.797, 2.683], [3.446, 1.922, 3.85]], "W": [[3.544, 11.346, 6.112], [5.061, 9.263, 11.245], [9.584, 9.324, 10.524], [11.641, 10.485, 1.12], [2.804, 1.754, 10.961], [6.643, 9.26, 6.635], [2.069, 7.234, 3.935], [5.727, 2.412, 11.392]]}}, "structure_relaxed_by_dft": {"cubic_cell_side_angstrom": 12.07, "positions_angstrom": {"Ge": [[0.392, 0.852, 3.134], [0.062, 8.374, 6.527], [8.658, 5.291, 9.559], [5.43, 4.386, 4.179], [6.776, 7.695, 9.052], [5.487, 6.998, 4.162], [7.414, 11.645, 10.991], [10.88, 6.279, 7.218]], "O": [[2.717, 2.63, 2.268], [1.064, 4.598, 1.523], [7.902, 1.425, 7.786], [8.788, 11.024, 10.13], [7.727, 8.05, 7.451], [8.322, 9.929, 2.705], [4.938, 1.121, 3.047], [0.092, 2.282, 2.172], [2.324, 2.318, 9.362], [3.318, 9.571, 10.816], [7.444, 10.912, 7.187], [0.671, 11.602, 1.998], [8.472, 3.596, 9.285], [11.338, 9.025, 2.055], [10.039, 5.94, 8.684], [6.015, 10.662, 10.515], [7.115, 1.251, 10.783], [3.912, 0.889, 5.544], [7.608, 11.155, 0.57], [0.295, 10.003, 7.054], [11.427, 1.075, 6.204], [5.865, 5.648, 5.345], [5.555, 7.603, 10.581], [9.124, 5.475, 11.224], [3.758, 7.736, 3.854], [11.267, 5.908, 3.074], [2.472, 11.323, 7.646], [5.088, 5.636, 2.97], [6.722, 7.863, 3.245], [8.887, 0.526, 5.534], [7.139, 5.991, 9.098], [2.196, 11.99, 11.048], [9.306, 7.688, 3.717], [10.878, 10.247, 11.452], [7.813, 9.372, 5.155], [5.568, 8.189, 5.595], [4.555, 1.085, 10.524], [6.363, 2.499, 1.012], [0.46, 6.949, 7.522], [1.471, 2.446, 12.019], [4.033, 3.403, 4.581], [9.675, 7.997, 11.836], [10.377, 2.213, 8.264], [6.699, 3.202, 3.793], [8.712, 3.684, 6.647], [10.485, 7.78, 6.283], [10.464, 8.862, 9.085], [10.069, 11.438, 1.503], [11.406, 6.224, 0.456], [5.09, 10.551, 6.496], [5.243, 9.208, 0.777], [3.932, 2.989, 11.785], [9.06, 5.117, 4.267], [5.622, 8.824, 8.308], [1.149, 10.064, 9.571], [7.937, 0.552, 2.704], [10.132, 2.766, 4.664], [1.737, 1.059, 4.191], [10.917, 0.394, 3.802], [9.09, 6.1, 1.673], [9.867, 11.75, 7.769], [7.891, 8.57, 10.128], [0.214, 0.205, 8.538], [10.926, 4.918, 6.121], [6.146, 3.818, 10.484], [1.02, 8.288, 5.01], [2.021, 5.684, 4.591], [1.154, 9.861, 0.184], [2.8, 10.447, 4.852], [1.331, 7.06, 2.211]], "Si": [[0.996, 10.898, 8.207], [1.914, 10.391, 10.954], [8.038, 8.695, 3.691], [8.493, 11.316, 1.924], [9.68, 4.13, 5.409], [9.794, 6.45, 0.245], [9.653, 6.2, 3.204], [0.195, 5.914, 1.782], [8.453, 0.063, 7.055], [10.289, 1.196, 5.041], [8.842, 2.744, 7.984], [1.368, 3.018, 1.483], [11.025, 0.818, 7.748]], "Ti": [[6.554, 1.775, 2.705], [3.418, 1.897, 3.814]], "W": [[3.536, 11.334, 6.115], [5.079, 9.228, 11.157], [9.564, 9.303, 10.458], [11.613, 10.412, 1.11], [2.782, 1.714, 10.877], [6.623, 9.248, 6.618], [2.044, 7.231, 3.912], [5.699, 2.442, 11.366]]}}, "run_times": ["melt and quench on the learned potential PET-MAD-S 1.6 (with VASP's single points, to correct its pressure), 6 runs (100 to 104 atoms): 6,180 to 7,899 s each on 4 vCPUs (AMD EPYC).", "r²SCAN+rVV10 relaxation in VASP, 6 runs (100 to 104 atoms): 1,806 to 7,123 s each on 16 vCPUs (AMD EPYC).", "r²SCAN response to a field in VASP, 4 runs (100 to 104 atoms): 3,774 to 4,226 s each on 16 vCPUs (AMD EPYC).", "r²SCAN response to a field in VASP (again, by damped steps, as the Born charges had missed their sum rule), 3 runs (100 to 101 atoms): 2,995 to 5,984 s each on 16 vCPUs (AMD EPYC, Intel Xeon).", "r²SCAN+rVV10 force constants in VASP, 4 runs (100 to 104 atoms): 1,313 to 2,033 s each on 16 vCPUs (AMD EPYC, Intel Xeon).", "r²SCAN+rVV10 elastic constants in VASP, 6 runs (100 to 104 atoms): 2,608 to 3,882 s each on 16 vCPUs (AMD EPYC, Intel Xeon).", "HSE06 levels in VASP, 4 runs (100 to 104 atoms): 264 to 497 s each on 16 vCPUs (AMD EPYC, Intel Xeon).", "r²SCAN optical spectrum in VASP, 4 runs (100 to 104 atoms): 815 to 1,270 s each on 16 vCPUs (AMD EPYC, Intel Xeon)."]}